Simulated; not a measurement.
{"formula": "Tl2CeP2S7", "space_group": "P2_1/c", "property": "the band gap in LAK, TASK, mTASK or HLE17, semilocal stand-ins for a hybrid", "method": {"name": "a meta-GGA made for gaps, starting from the crystal as relaxed in r²SCAN+rVV10", "program": "VASP 6.6.1", "settings": {"functional": "mTASK"}, "run_in": "mTASK", "in_general": "Each meta-GGA is self-consistent on the ground state's structure and magnetic order, without spin–orbit coupling. Against measured gaps, our mean signed errors for s–p semiconductors and for insulators over 4.5 eV were: TASK +0.1 and −0.5 eV, mTASK +0.4 and +0.5, LAK −0.2 and −2.4, HLE17 −0.3 and −1.7, and r²SCAN −0.6 and −2.5. All were low for oxides with empty d shells, and TASK averaged −0.7 in oxides and fluorides. VASP gives the levels, and our own scripts find the band edges. Any check in GPAW calls Libxc through a wrapper of our own for LAK and HLE17, and makes some of its PAW files afresh.", "caveats": ["In an insulator, potentials of this kind put the f levels of Ce too near the Fermi level. So a real gap that involves them usually comes out too small, and is often missing where the shell holds electrons.", "With Tl, Pb or Bi, mTASK's gaps lay 1.0 eV over the measured ones on average in our six tests, partly for want of spin–orbit coupling."]}, "notes": ["In an insulator, potentials of this kind put the f levels of Ce too near the Fermi level. So a real gap that involves them usually comes out too small, and is often missing where the shell holds electrons.", "With Tl, Pb or Bi, mTASK's gaps lay 1.0 eV over the measured ones on average in our six tests, partly for want of spin–orbit coupling."], "values": {"band_gap_in_mTASK_in_eV": 1.03, "excess_of_the_least_direct_gap_over_the_band_gap_in_mTASK_in_eV": 0}, "structure": {"cell": {"a": 9.219, "b": 6.714, "c": 20.46, "beta": 107.95}, "sites": [["Tl", "4e", 0.1782, 0.0152, 0.3145], ["Tl", "4e", 0.2465, 0.5153, 0.4907], ["Ce", "4e", 0.3373, 0.0277, 0.6514], ["P", "4e", 0.034, 0.0074, 0.453], ["P", "4e", 0.4312, 0.5121, 0.334], ["S", "4e", 0.0494, 0.2445, 0.6005], ["S", "4e", 0.0734, 0.7484, 0.0997], ["S", "4e", 0.2178, 0.0003, 0.7661], ["S", "4e", 0.2622, 0.0229, 0.4885], ["S", "4e", 0.4111, 0.0577, 0.2175], ["S", "4e", 0.4486, 0.7458, 0.3994], ["S", "4e", 0.4758, 0.2376, 0.8935]], "relaxed_in": "r²SCAN+rVV10", "starting_structure": "a measured one from the Crystallography Open Database"}, "notes_on_the_results": {"notes": ["Band gap in mTASK, by VASP, on the structure and in the magnetic order that r²SCAN+rVV10 gave: 1.03 eV, direct, at Γ. Both edges belong to the majority spin.", "Band gap in r²SCAN+rVV10 itself, by our DFT code in the ground state: 0.92 eV, indirect, from a point near k = (0.17, 0.33, 0) to the zone-boundary point k = (0.5, 0, 0). Here k is in the reciprocal axes of the conventional cell.", "Moments within atomic spheres in mTASK: Ce 1.00 μB (r²SCAN+rVV10 has 0.99)."]}, "run_times": {"this_calculation": ["VASP, mTASK ground state and band-edge search, including its r²SCAN start (48 atoms, 18 k-points, spin-polarised): 3.6 h on 60 vCPUs (AMD EPYC)."]}}